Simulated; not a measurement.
{"formula": "RbBi(SCN)4", "space_group": "P2_12_12", "property": "electronic permittivity and Born charges", "method": {"name": "HSE06 perturbation theory, with the ions held, on the structure from r²SCAN", "program": "dft", "known_error": "In our tests of HSE06 on 19 crystals without moments, the electronic permittivity was typically 2% from the measured one, and at worst 35% too low."}, "notes": ["The indices and the reflectance, at normal incidence, hold well below the gap and above the vibrations, and the polarisability is by Clausius and Mossotti's relation. A single permittivity is a mean over directions, and the single index and the reflectance follow from the mean electronic permittivity. The principal indices are listed lowest first, and the birefringence is their spread.", "Tensors have x along a and y in the plane of a and b, and a Born tensor is that of the atom at its site's listed position, with a row for each direction of the field. An element's sites are numbered in the structure's order.", "The structure's stability wasn't tested in HSE06.", "The values leave out spin–orbit coupling.", "The remaining notes are on the crystal's structure and ground state.", "Without spin–orbit coupling, the gap in r²SCAN of a compound of Pb, Bi or Po can be far wider than the real one, as it is in PbTe and Bi₂Te₃.", "With spin–orbit coupling a gap in r²SCAN is usually too narrow, so it needn't be nearer the real one than the gap without."], "caution": "The crystal's structure or ground state is in some doubt; see the notes after the results.", "values": {"electronic_permittivity": 3.85, "refractive_index": 1.96, "principal_refractive_indices": [1.764, 2.011, 2.095], "birefringence": 0.331, "reflectance_below_the_gap": 0.105, "electronic_polarisability_Å3_per_formula_unit": 33.7, "electronic_permittivity_tensor": [[3.11, 0, 0], [0, 4.39, 0], [0, 0, 4.04]], "born_charges_e": [{"site": "Rb", "mean": 1.37, "tensor": [[1.45, -0.05, 0], [-0.1, 1.47, 0], [0, 0, 1.19]]}, {"site": "Bi", "mean": 5.53, "tensor": [[4.44, 0.52, 0], [0.18, 5.83, 0], [0, 0, 6.32]]}, {"site": "C1", "mean": 1.31, "tensor": [[0.76, 0.42, -1.07], [0.91, 0.33, -1.01], [-2.55, -1.31, 2.86]]}, {"site": "C2", "mean": 1.27, "tensor": [[-0.5, 0.89, 0.1], [-0.92, 4.33, 0.39], [0.1, -0.16, -0.02]]}, {"site": "N1", "mean": -2.0, "tensor": [[-1.23, -0.09, 0.4], [-0.15, -1.21, 1.29], [0.93, 1.42, -3.57]]}, {"site": "N2", "mean": -1.93, "tensor": [[-0.91, -1.11, -0.23], [-0.5, -4.21, -0.6], [-0.17, 0.04, -0.66]]}, {"site": "S1", "mean": -0.99, "tensor": [[-0.47, -0.16, -0.35], [-0.35, -0.53, -0.28], [-1.03, -0.22, -1.96]]}, {"site": "S2", "mean": -1.12, "tensor": [[-0.61, -0.74, 0.19], [-0.27, -2.35, 0.05], [0.3, 0.21, -0.4]]}]}, "structure": {"cell": {"a": 7.886, "b": 11.153, "c": 6.583}, "sites": [["Rb", "2a", 0, 0, 0.1547], ["Bi", "2b", 0, 0.5, 0.5347], ["C", "4c", 0.0427, 0.3657, 0.9444], ["C", "4c", 0.196, 0.7562, 0.614], ["N", "4c", 0.1263, 0.4001, 0.8056], ["N", "4c", 0.2161, 0.6516, 0.598], ["S", "4c", 0.0744, 0.6796, 0.1275], ["S", "4c", 0.1645, 0.8987, 0.6387]], "relaxed_in": "r²SCAN", "starting_structure": "a measured one from the Crystallography Open Database"}, "ground_state": {"method": "r²SCAN", "program": "dft", "energy_above_hull_meV_per_atom": 250, "magnetic_order": "none"}, "notes_on_the_results": {"notes": ["The remaining notes are on the crystal's structure and ground state.", "The crystal's relaxation moved far from the starting structure."]}, "run_times": {"this_property": ["HSE06 single point (28 atoms, 8 k-points): 28 s on 16 vCPUs (Intel Xeon).", "HSE06 DFPT permittivity and Born charges with their ground state (28 atoms, 8 k-points, further k-points of its own for the field's response): 4.1 min on 32 vCPUs (Intel Xeon).", "Together these used 2.3 vCPU-hours."]}}